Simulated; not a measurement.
{"formula": "PaOS", "space_group": "P4/nmm", "property": "orbital make-up of the electronic states", "method": {"name": "r²SCAN, with Löwdin's projections of the states", "program": "our DFT code", "known_error": "In our tests on 61 crystals, our DFT code and VASP agreed within 0.05 eV on a centre and 1 point on a share nine times in ten, but another choice of orbitals often changes a share by 10 to 60% of itself, and typically moves a centre by 0.1 eV, or by 0.3 for an early metal's d and 0.7 for a metal's p."}, "notes": ["Our DFT code projects the states on free atoms' orbitals, made orthogonal by Löwdin's method, and our own script averages over energy, so counts and shares are approximate.", "A shell's centre is the mean energy of the middle 80% of its filled states, over all its element's atoms, and its marks are the means around their 10% and 90% points. Its count includes its share of the bonds, so a formally empty shell has one too.", "What a shell has below the lowest energy that is counted, as in the 2s bands of N, O and F, is left out, so its count can be short.", "Energies are from the valence-band top, and states are counted down to −12 eV. A shell may have gaps between its marks, so its centre is a mean and needn't be a level. Weight in a distant band can pull a mark far out, and the centre too.", "In reality the 5f states of Pa are much changed by spin–orbit coupling and by correlation, which are left out, so their figures are only a rough guide.", "The shares of the highest filled and the lowest empty state are means over any states that are degenerate with them. Those within 0.3 eV can differ, since a flatter band nearby can outweigh that state.", "The rest of the states lies in shells that aren't named, such as most elements' outer s, or in no orbital, as between the atoms. Most metals' empty p shells aren't projected on, so their neighbours' counts and shares take in part of that weight.", "The d shell of Pa is wide enough to take in part of the neighbours' states, so its weight in the filled states can be too high.", "The remaining notes are on the crystal's structure and ground state.", "Few compounds of Pa have been made, so a missing competing phase is likelier than usual.", "A partly filled 5f shell has several states in r²SCAN, and a calculation can end in one that is up to 0.1 eV per atom above the lowest, with another gap and another ranking of the magnetic orders.", "r²SCAN puts the filled 5f levels of protactinium too high and the empty ones too low, so the real gap may be much wider than r²SCAN's.", "The ground state's two gaps alone don't show whether spin–orbit coupling has inverted the bands.", "With spin–orbit coupling a gap in r²SCAN is usually too narrow, unless the bands are inverted, so it needn't be nearer the real one than the gap without.", "r²SCAN can choose the wrong magnetic order, or give one to a crystal that really has none."], "caution": "The crystal's structure or ground state is in some doubt; see the notes after the results.", "structure": {"origin_choice": 2, "cell": {"a": 3.815, "c": 6.809}, "sites": [["Pa", "2c", 0.25, 0.25, 0.2047], ["O", "2a", 0.75, 0.25, 0], ["S", "2c", 0.25, 0.25, 0.6384]], "relaxed_in": "r²SCAN", "starting_structure": "a calculated one from the Alexandria database"}, "values": {"filled_shells": {"Pa 6d": {"electrons_per_atom": 1.7, "centre_eV": -5.47, "lower_mark_eV": -7.1, "upper_mark_eV": -2.4}, "Pa 5f": {"electrons_per_atom": 1.7, "centre_eV": -2.14, "lower_mark_eV": -5.9, "upper_mark_eV": -0.1}, "O 2p": {"electrons_per_atom": 4.6, "centre_eV": -5.84, "lower_mark_eV": -7.0, "upper_mark_eV": -3.9}, "S 3p": {"electrons_per_atom": 4.4, "centre_eV": -4.0, "lower_mark_eV": -6.0, "upper_mark_eV": -2.7}}, "shares_within_0.3_eV_of_the_valence_band_top_percent": {"Pa 5f": 88, "Pa 6d": 8, "O 2p": 2, "S 3p": 1, "the rest": 1}, "shares_within_0.3_eV_of_the_conduction_band_bottom_percent": {"Pa 5f": 90, "Pa 6d": 5, "S 3p": 2, "O 2p": 1, "the rest": 2}, "shares_of_the_highest_filled_state_percent": {"Pa 5f": 86, "Pa 6d": 10, "S 3p": 1, "O 2p": 1, "the rest": 1}, "shares_of_the_lowest_empty_state_percent": {"Pa 5f": 93, "Pa 6d": 3, "S 3p": 2, "O 2p": 1, "the rest": 1}}, "ground_state": {"method": "r²SCAN", "program": "our DFT code", "energy_above_hull_meV_per_atom": 0, "magnetic_order": "antiferromagnetic"}, "notes_on_the_results": {"notes": ["The remaining notes are on the crystal's structure and ground state.", "The ground state's moments on protactinium are the spins alone, without the orbital moments that spin–orbit coupling brings. The real moments on protactinium, and their order, may be quite different, or they may vanish.", "In its magnetic order, a distortion strains the crystal by up to 0.7% and shifts atoms by up to 0.05 Å, which is averaged out in the structure that is given."]}, "run_times": {"this_property": ["Our DFT code, r²SCAN single point with density of states (12 atoms, 160 k-points, 960-point k-mesh for the density of states, spin-polarised): 55 s on 16 vCPUs (Intel Xeon)."]}}